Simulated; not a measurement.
{"formula": "Sr2Pb2ErCu3O8", "space_group": "P4/mmm", "property": "magnetic ground state among collinear orders", "method": {"name": "r²SCAN", "program": "our DFT code", "known_error": "On insulators without a U in our tests, it told rightly whether a magnet has a net moment or is an antiferromagnet in 124 of 135, missed measured ordered moments by 0.4 μB on average, and gave an order to 9 of 22 that really have none. Its competing phases and elements may have used one too. Put on one zero, their energies agreed within 0.13 meV per atom in nine of ten, but about one magnetic run in fifty ended in another state."}, "notes": ["The moments are spins alone, and a site's is that within a sphere whose radius is about 0.4 of its atom's shortest bond.", "A label such as Cu2 counts that element's sites, in the structure's order.", "The values with spin–orbit coupling rest on a further run, with no atom moved and the spins started along c. All the others leave it out. That run, and the one without it on the same k-points, are VASP's in r²SCAN, since our DFT code can't add it with our PAW files that hold 4f electrons in the core. VASP's hold them there too.", "Er is calculated as trivalent, with its 4f electrons held in the core, so their moment and levels are left out. Its PAW file is pslibrary's, regenerated with an added f projector that was set by agreement with VASP.", "r²SCAN binds monovalent Cu in oxides too weakly against divalent Cu and the metal, by about 0.1 eV for each Cu atom in our test against measurement. So it makes Cu₂O unstable against CuO and Cu, though the real one is stable.", "The ground state's values with spin–orbit coupling are our DFT code's without it, plus the changes that VASP finds in r²SCAN, since our DFT code can't add it with our PAW files that hold 4f electrons in the core."], "caution": "Some of these results are doubtful; see the notes after them.", "values": {"magnetic_order_without_4f_moments": "antiferromagnetic", "kind_of_order_is_decided_in_this_method": true, "net_moment_without_4f_moments_μB_per_formula_unit": 0.0, "site_moments_without_4f_moments_μB": {"Cu2": [0.5, -0.5]}, "with_spin_orbit": {"sizes_of_spin_moments_without_4f_moments_μB": {"Cu": {"from": 0.0, "to": 0.5}}}, "without_it_on_the_same_k_points": {"sizes_of_spin_moments_without_4f_moments_μB": {"Cu": {"from": 0.0, "to": 0.5}}}, "list_of_orders": [{"order": "the ground state's order (spins opposed in all of the Cu2–Cu2 pairs at 3.19 Å, all at 3.79 Å and all at 12.57 Å)", "energy_meV_per_magnetic_atom": -65}, {"order": "spins opposed in none of the Cu2–Cu2 pairs at 3.19 Å, all at 3.79 Å and all at 12.57 Å", "energy_meV_per_magnetic_atom": -56}, {"order": "spins opposed in none of the Cu2–Cu2 pairs at 3.19 Å, all at 3.79 Å and none at 12.57 Å", "energy_meV_per_magnetic_atom": -56}, {"order": "parallel spins (0.1 μB on Cu)", "energy_meV_per_magnetic_atom": 0}]}, "structure": {"cell": {"a": 3.793, "c": 15.751}, "sites": [["Sr", "2g", 0, 0, 0.2193], ["Pb", "2h", 0.5, 0.5, 0.3866], ["Er", "1a", 0, 0, 0], ["Cu", "1b", 0, 0, 0.5], ["Cu", "2h", 0.5, 0.5, 0.1013], ["O", "2g", 0, 0, 0.3829], ["O", "2h", 0.5, 0.5, 0.2497], ["O", "4i", 0, 0.5, 0.0902]], "relaxed_in": "r²SCAN", "starting_structure": "a calculated one from the Materials Project"}, "ground_state": {"method": "r²SCAN", "program": "our DFT code", "energy_above_hull_meV_per_atom": 17}, "notes_on_the_results": {"notes": ["By their coarse meshes of k-points, the list's energies can be several meV off.", "Spins are opposed in all of the Cu2–Cu2 pairs at 3.19 Å and in all at 3.79 Å. The spins form (112) layers 1.0 to 1.5 Å apart, two up and two down. The pairs that O bridges at over 140° are Cu–O–Cu at 3.79 Å (169°), all opposed.", "This is the lowest state found from nine collinear starts. The list's distances and energies, per magnetic atom, are from rougher runs with fewer k-points, on the structure relaxed from parallel spins. With the two compared states relaxed and with the full k-points, this state lies 68 meV per magnetic atom below parallel spins. In the list, the state at 0 is a metal. The atoms that count as magnetic here are 2/3 of the Cu.", "The ground state's band edges weren't searched for again with spin–orbit coupling, so its gap with that may be too wide.", "Without a U, the gap in r²SCAN of a compound with moments on an open d shell can be several times too narrow."]}}